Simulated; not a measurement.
{"formula": "RbTlCO3", "space_group": "C2/m", "property": "refractive index and optical absorption", "method": {"name": "r²SCAN by independent particles, moved to HSE06's gap, without excitons, local fields, phonons or spin–orbit coupling", "program": "dft", "known_error": "In our tests on 54 crystals with direct gaps over 1.2 eV, it missed the refractive index measured below the gap by 3% on average, while Abbe numbers were about a quarter too high, and absorption near the edge was often only half the measured."}, "notes": ["Local fields, which are strong in a molecule or a molecular ion, would lower the index most along its bonds, and can halve the birefringence, though they hardly changed a carbonate's. If p, d or f levels of Tl form a band edge, spin–orbit coupling mixes them, which can brighten a weak or forbidden transition, though not one that parity forbids, and can shrink the spread between polarisations.", "The onsets share the error of HSE06's gap. In our tests on 150 semiconductors to which it gave 1 to 4 eV, HSE06 missed the measured gap by 0.3 eV on average, and was up to about 1 eV too narrow in ionic ones.", "Coordinates of k are in the reciprocal axes of the conventional cell.", "The remaining notes are on the crystal's structure and ground state.", "The gap in r²SCAN is typically 20 to 30% too narrow, by our tests."], "caution": "Some of these results are doubtful; see the notes after them.", "values": {"refractive_index_at_long_wavelengths": 1.76, "electronic_permittivity": 3.09, "refractive_index_at_589_nm": 1.8, "refractive_index_at_589_nm_by_polarisation": {"at 65° from c": 1.72, "along b": 1.82, "at 25° from a": 1.87}, "birefringence_at_long_wavelengths": 0.134, "birefringence_at_589_nm": 0.151, "abbe_number": 23, "onset_of_direct_absorption_at_1_per_μm_eV": 3.86, "onset_above_band_gap_eV": 0.04, "onset_of_direct_absorption_at_10_per_μm_eV": 4.83, "direct_absorption_at_589_nm_per_μm": 0, "efficiency_of_an_ideal_solar_cell_0.5_μm_thick_by_direct_absorption_percent": 0.1}, "structure": {"cell": {"a": 13.593, "b": 5.271, "c": 8.545, "beta": 129.35}, "sites": [["Rb", "4i", 0.09, 0, 0.4027], ["Tl", "4i", 0.3392, 0, 0.9438], ["C", "4i", 0.3354, 0, 0.2926], ["O", "4i", 0.2959, 0, 0.3929], ["O", "8j", 0.1446, 0.2885, 0.7626]], "relaxed_in": "r²SCAN", "starting_structure": "a calculated one, made by putting other elements into a structure from the Materials Project or the Crystallography Open Database and relaxing it with the learned potential PET-OMat"}, "ground_state": {"method": "r²SCAN", "program": "dft", "energy_above_hull_meV_per_atom": 4, "magnetic_order": "none"}, "notes_on_the_results": {"notes": ["Every transition is moved up by 0.62 eV, which makes the least direct gap 3.85 eV, as in HSE06. The band gap in HSE06 is 3.82 eV, and without phonons nothing is absorbed between the two.", "The transition across r²SCAN's least direct gap, at a point near k = (0, 0.47, 0.01), is weak: its Kane energy 2|p|²/m is 0.33 eV, as a mean over polarisations. The first transition at that point whose mean Kane energy is 1 eV or more lies 1.01 eV higher.", "Some polarisation reaches 1 per μm at 3.85 eV, and at 4.30 eV all of them do, a spread of 0.45 eV. The first polarisation lies at 10° from a and the last at 55° from a, 65° apart.", "Up to 11 eV, the mean ε₂, smoothed by 0.1 eV, has peaks of 3.2 at 5.2 eV, 3.3 at 6.4 eV, 4.1 at 8.6 eV and 1.6 at 9.8 eV.", "Spin–orbit coupling, which is left out, narrows the least direct gap by 0.08 eV, and may move the onsets by as much."]}, "run_times": {"this_property": ["HSE06 single point with band energies (12 atoms, 30 k-points, bands at 10 k-points): 26 s on 16 vCPUs (Intel Xeon).", "r²SCAN single point with independent-particle optics (12 atoms, 72 k-points, 91 bands, k·p interpolation between the k-points): 49 s on 4 vCPUs (Intel Xeon).", "r²SCAN single point with independent-particle optics (12 atoms, 72 k-points, 1 k-point for the optics, 23 empty bands): 24 s on 4 vCPUs (Intel Xeon).", "Together these used 12 vCPU-minutes."]}}